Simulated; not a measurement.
{"formula": "LaZrF7", "space_group": "P2_1", "property": "band gap", "method": {"name": "HSE06, without phonons or spin–orbit coupling, but for the values that name the coupling", "program": "dft"}, "notes": ["Coordinates of k are in the reciprocal axes of the conventional cell."], "values": {"band_gap_eV": 8.59, "gap_type": "indirect, but nearly direct", "valence_top_at": "zone-boundary point k = (0.5, 0, 0)", "conduction_bottom_at": "Γ", "least_direct_gap_eV": 8.61, "least_direct_gap_at": "Γ", "band_gap_with_spin_orbit_eV": 8.57}, "structure": {"cell": {"a": 6.36, "b": 5.91, "c": 8.548, "beta": 102.51}, "sites": [["La", "2a", 0.1581, 0, 0.1877], ["Zr", "2a", 0.3103, 0.0101, 0.7234], ["F", "2a", 0.0711, 0.7832, 0.7127], ["F", "2a", 0.0617, 0.6778, 0.0288], ["F", "2a", 0.1028, 0.2722, 0.7074], ["F", "2a", 0.2636, 1.0009, 0.4834], ["F", "2a", 0.3536, 0.019, 0.9637], ["F", "2a", 0.4579, 0.7449, 0.2696], ["F", "2a", 0.4552, 0.2734, 0.2564]], "relaxed_in": "r²SCAN", "starting_structure": "a calculated one from the Materials Project"}, "ground_state": {"method": "r²SCAN", "program": "dft", "energy_above_hull_meV_per_atom": 33, "band_gap_eV": 7.03, "magnetic_order": "none"}, "notes_on_the_results": {"notes": ["The gap with spin–orbit coupling is HSE06's, less the 0.02 eV that the coupling takes from the gap in r²SCAN on this structure."], "on_the_method": {"known_error": "In our tests on 19 halides to which it gave over 6 eV, HSE06 was 2 eV narrower than the measured gap on average."}}, "run_times": {"this_property": ["HSE06 single point with band energies (18 atoms, 18 k-points, bands at 8 k-points): 36 s on 16 vCPUs (AMD EPYC).", "r²SCAN+SOC single point with band energies (18 atoms, 36 k-points, with a search for the band edges over many further k-points): 88 s on 16 vCPUs (AMD EPYC).", "Together these used 33 vCPU-minutes.", "Of these, the runs added for a study of the band edges with spin–orbit coupling (methods run: r²SCAN+SOC) used 23 vCPU-minutes.", "A calculation may also rest on runs that weren't added for it."]}}